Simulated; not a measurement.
{"title": "HF breaking the last Si–O back bond of (*O)SiF₃, with a neighbouring group of the surface as the proton's relay, on α-quartz SiO₂(0001) with 9.7 geminal silanols per nm² (after 1 HF)", "sort": "cleavage of the last back bond", "process": "chemical etching, by neutral molecules or atoms in a vacuum, with no ions, light or solvent", "equation": "(*O)SiF₃ + HF(g) → *OH + SiF₄(g)", "notation": "A star marks an atom that is bound to the rest of the solid, a dot a dangling bond, and (g) one molecule or atom in the gas.", "surface": "α-quartz SiO₂(0001) with 9.7 geminal silanols per nm². On the reacting Si atom, F and F took the place of OH and OH. The surface had already been through (*O)₂SiF₂ + HF(g) → (*O)SiF₃ + *OH. Each earlier step gave the lowest such product that a search found, whatever its barrier.", "molecules": ["HF, hydrogen fluoride"], "series": [{"series": "A molecule breaks one of a surface atom's bonds (the etchant: HF; the surface: α-quartz SiO₂(0001) with 9.7 geminal silanols per nm²; the site: 1; the bond: to *O (a back bond); the atom's end groups: F₃; the atom's bonds to the solid: 1; the earlier steps: 1 × HF)", "what_changes": "the proton's relay", "here": "a group of the surface"}, {"series": "A molecule breaks one of a surface atom's bonds (the etchant: HF; the proton's relay: a group of the surface; the atom's end groups: F₃; the atom's bonds to the solid: 1; the earlier steps: 1 × HF; the kind of bond: one to the solid)", "what_changes": "the surface and its site", "here": "α-quartz SiO₂(0001) with 9.7 geminal silanols per nm²; site 1; (*O)SiF₃; bond to *O (a back bond)"}, {"series": "A molecule breaks one of a surface atom's bonds (the etchant: HF; the proton's relay: a group of the surface; the surface: α-quartz SiO₂(0001) with 9.7 geminal silanols per nm²; the site: 1; the atom's end groups at first: F₂; the kind of bond: one to the solid; the earlier steps' gas: HF)", "what_changes": "the number of earlier steps on that atom", "here": "1, (*O)SiF₃, bond to *O (a back bond)"}], "method": {"slab": "The slab was cut from the bulk crystal, with five planes of Si. Its lowest layers are held at the bulk's places, and their cut bonds are capped with OH. Its top was annealed with the learned potential PET-MAD-S 1.6, and r²SCAN+rVV10 then chose among several forms. For this record DFT relaxed all but the 56 held atoms of the slab's 147 (Si₃₅H₂₇O₈₂F₃), in a periodic cell of 12.88 by 12.88 Å at 120° (1.44 nm²) that is 25 Å high.", "dft": "Plane-wave PAW DFT, with a cutoff of 570 eV (around which the plane waves fade out), the Γ point alone, Gaussian smearing of 0.01 eV and a dipole correction. Each gas is one molecule in a box, at the same cutoff. Structures were converged on r²SCAN+rVV10's own forces, to 0.03 eV/Å unless a doubt says otherwise, by our optimiser, in which a learned potential only chooses the next point. Each energy is then a single point with a search for lower electronic states, magnetic ones included. The values in HSE06-D3(BJ), rev-vdW-DF2, RPBE and ωB97M-V are such single points on r²SCAN+rVV10's structures, and not those methods' own minima or saddles. RPBE has no dispersion term, so can put a state that dispersion binds, as it does a large adsorbed molecule, far too high.", "search": "Paths were searched with the potential PET-MAD (PET-MAD-S 1.6, learned from r²SCAN without spin), with D3(BJ) added. From 4 choices of reacting atoms it relaxed 176 poses with the bonds half made, tried to climb from 26 of them to saddles, and drove the bonds from 16 other starts, and found 41 paths, repeats included. 5 of the lowest paths were then tried in DFT. The record gives one that runs downhill from the gas if there is one, and otherwise the lowest, preferring those without side reactions. Each saddle has a negative curvature in DFT, and was followed down on both sides. A lower path, or another reaction altogether, may exist. Any barrier between the gas and the path's start wasn't searched for in DFT. Beside those counts, a second search from 39 new starts, with another learned potential, offered DFT two further paths. The lowest product was also sought by a second search, from new starts. Paths were only sought at the bonds that have a relay nearby, but products at any of the site's like bonds. DFT also relaxed an adsorbed form that was built from a like step's. That gave the adsorbed complex.", "clusters": "A value “on a cluster” is the slab's in ωB97M-V, plus the named method's less ωB97M-V's on H12F4O3Si4, which is cut from each structure around the reacting atoms, with H on its 9 cut bonds. A gas is its own cluster. Those runs are the DFT code's, all-electron and scalar-relativistic, with the functionals in x2c-TZVPPall with added diffuse functions, and with no counterpoise correction. CCSD(T) is on restricted Hartree–Fock orbitals, with a frozen core and frozen natural orbitals, in x2c-TZVPPall, and MP2 adds the step to x2c-QZVPPall with diffuse functions, without extrapolating. Whatever the cluster leaves out, such as most of a molecule's binding by dispersion, stays the hybrid's. As a test of the cut, the change from r²SCAN+rVV10 to ωB97M-V in the barrier differs by 0.03 eV between cluster and slab, or 3% of that value.", "zero_point_terms": "They are harmonic, from the vibrations of 11 atoms at and around the reacting bonds, with all the others held.", "warnings": "The optimiser's points go through the program's interface for dynamics, which can warn of a trajectory's energy whenever the search jumps to an unrelated structure. A real change of electronic state at a given structure shows against its single point, and is then listed as a doubt."}, "known_errors": ["Where 17 saddles from the same search were set against experiments, mostly for small molecules on silicon and metals, r²SCAN+rVV10's energy from the gas was off by 0.38 eV on average (70% of their mean size), and too low in 16. Against seven measured activation energies of eliminations from silanes, halodisilanes and germanes in the gas, r²SCAN+rVV10 with zero-point terms was off by 0.18 eV on average (8%), and missed our mark on the changes between like reactions (0.28 eV off, or about 100% of their mean size). On those molecules ωB97M-V (7%) and CCSD(T) (5%) met our marks. The highest step of one atom's removal didn't predict the measured activation energies of eight whole etches of Si and SiO₂, and missed our mark. Three of those, all by halogens or their atoms, had a stage for which no path to a stable product was found, and the other five were off by 0.8 eV on average (about 80%).", "In a random 44 steps with a whole barrier, a harder search from another seed moved that by a mean 0.04 eV (3%), and lowered no highest saddle by over 0.05 eV, but in two it found only a barrier 0.3 or 0.5 eV (5 or 48%) higher. Of eight with a partial or stray path, it lowered one by 1.05 eV (75% of those barriers' mean). Of 11 with no barrier, it gave a saddle in one. ", "Energies are electronic ones, extrapolated to no smearing, with no zero-point, thermal or entropy terms and no spin–orbit coupling. They hold for this slab and coverage, and the slab's size wasn't varied for this case.", "A surface that earlier steps prepared may not be in its lowest form. "], "doubts": ["Some of these results are doubtful; see the notes after them."], "reacting_bonds": {"mechanism_searched": "The reacting Si atom gains F, and the O atom from which it parts gains H. The proton goes by way of a neighbouring group of the surface, which takes it and gives up one of its own.", "site_and_mechanism": "by a relay", "bonds_to_form": ["Si85–F148", "O132–H149", "O78–H138"], "bonds_to_break": ["F148–H149", "O132–H138", "Si85–O78"]}, "outcome": "Three saddles were found on the path.", "values": [{"quantity": "barrier", "definition": "The energy of saddle 2 less that of the adsorbed complex. It's the path's largest rise from a minimum to a later saddle. The path itself starts 0.47 eV above the latter, and no barrier between those two was calculated.", "eV": {"r²SCAN+rVV10": 1.06, "CCSD(T) on a cluster": 1.3, "HSE06-D3(BJ)": 1.18, "rev-vdW-DF2": 1.09, "RPBE": 1.43, "ωB97M-V": 1.14}, "agreement": "The slab's 4 methods with dispersion span 0.12 eV, or 11% of r²SCAN+rVV10's value.", "zero_point_term_to_add_eV": {"r²SCAN+rVV10": -0.02}}, {"quantity": "saddle's energy from the gas", "definition": "The energy of saddle 2 less that of the reactants apart. It's negative where the saddle lies below the gas's level.", "eV": {"r²SCAN+rVV10": 0.37, "CCSD(T) on a cluster": 0.67, "HSE06-D3(BJ)": 0.59, "rev-vdW-DF2": 0.5, "RPBE": 1.06, "ωB97M-V": 0.52}, "agreement": "The slab's 4 methods with dispersion agree on the sign, and span 0.22 eV, or 59% of r²SCAN+rVV10's value. RPBE, without dispersion, has the same sign as r²SCAN+rVV10.", "zero_point_term_to_add_eV": {"r²SCAN+rVV10": 0.07}}, {"quantity": "reverse barrier", "definition": "The energy of saddle 2 less that of the path's end. It's the largest such rise on the way back from the path's end.", "eV": {"r²SCAN+rVV10": 1.04, "CCSD(T) on a cluster": 1.29, "HSE06-D3(BJ)": 1.18, "rev-vdW-DF2": 1.18, "RPBE": 1.84, "ωB97M-V": 1.1}, "agreement": "The slab's 4 methods with dispersion span 0.14 eV, or 13% of r²SCAN+rVV10's value.", "zero_point_term_to_add_eV": {"r²SCAN+rVV10": -0.03}}, {"quantity": "adsorption energy", "definition": "The energy of the adsorbed complex less that of the reactants apart. It's negative where the gas binds, before it reacts. Only places near the reacting sites were searched.", "eV": {"r²SCAN+rVV10": -0.68, "CCSD(T) on a cluster": -0.63, "HSE06-D3(BJ)": -0.59, "rev-vdW-DF2": -0.59, "RPBE": -0.37, "ωB97M-V": -0.62}, "agreement": "The slab's 4 methods with dispersion agree on the sign, and span 0.09 eV, or 13% of r²SCAN+rVV10's value. RPBE, without dispersion, has the same sign as r²SCAN+rVV10.", "zero_point_term_to_add_eV": {"r²SCAN+rVV10": 0.08}}, {"quantity": "reaction energy", "definition": "The energy of the products apart less that of the reactants apart. It's negative where the step releases energy. The surface after was relaxed from this path's end, and may not be in its lowest form.", "eV": {"r²SCAN+rVV10": -0.22, "CCSD(T) on a cluster": -0.23, "HSE06-D3(BJ)": -0.24, "rev-vdW-DF2": -0.38, "RPBE": -1.08, "ωB97M-V": -0.17}, "agreement": "The slab's 4 methods with dispersion agree on the sign, and span 0.21 eV, or 95% of r²SCAN+rVV10's value. RPBE, without dispersion, has the same sign as r²SCAN+rVV10.", "zero_point_term_to_add_eV": {"r²SCAN+rVV10": 0.07}}, {"quantity": "reaction energy before anything leaves", "definition": "The energy of the path's end less that of the reactants apart.", "eV": {"r²SCAN+rVV10": -0.66, "CCSD(T) on a cluster": -0.62, "HSE06-D3(BJ)": -0.59, "rev-vdW-DF2": -0.68, "RPBE": -0.78, "ωB97M-V": -0.58}, "agreement": "The slab's 4 methods with dispersion agree on the sign, and span 0.10 eV, or 15% of r²SCAN+rVV10's value. RPBE, without dispersion, has the same sign as r²SCAN+rVV10.", "zero_point_term_to_add_eV": {"r²SCAN+rVV10": 0.09}}, {"quantity": "desorption energy of what leaves", "definition": "The energy of the products apart less that of the path's end. It includes the surface's relaxation afterwards, and no barrier to it was searched for.", "eV": {"r²SCAN+rVV10": 0.45, "CCSD(T) on a cluster": 0.39, "HSE06-D3(BJ)": 0.35, "rev-vdW-DF2": 0.3, "RPBE": -0.3, "ωB97M-V": 0.41}, "agreement": "The slab's 4 methods with dispersion agree on the sign, and span 0.15 eV, or 33% of r²SCAN+rVV10's value. RPBE, without dispersion, has the opposite sign to r²SCAN+rVV10.", "zero_point_term_to_add_eV": {"r²SCAN+rVV10": -0.02}}], "rate_constants": {"about": "log₁₀ of rates in s⁻¹ over one saddle at one site, by harmonic transition-state theory. Each takes its method's energies, and r²SCAN+rVV10's quantum vibrations of the atoms that the zero-point terms cover, with those under 50 cm⁻¹ raised to that. The spread is that of the methods with dispersion. It isn't the whole error, since tunnelling, other paths, anharmonic motion and the other atoms' entropy are left out. None is given where a barrier is too low for the theory, or from a molecule that the method binds by under 3kT. They haven't been checked against measurements, and aren't rates of growth or etching.", "tables": [{"of": "From the gas over saddle 2. It's for a free site and an ideal gas at 1 Torr, and holds while adsorbed molecules mostly desorb again. None is given where they would mostly fill the site.", "rates": [{"celsius": 25, "log10_per_second": {"r²SCAN+rVV10": null, "CCSD(T) on a cluster": -10.3, "HSE06-D3(BJ)": -9.0, "rev-vdW-DF2": -7.5, "RPBE": -16.9, "ωB97M-V": -7.8}}, {"celsius": 250, "log10_per_second": {"r²SCAN+rVV10": -2.6, "CCSD(T) on a cluster": -5.4, "HSE06-D3(BJ)": -4.7, "rev-vdW-DF2": -3.8, "RPBE": -9.2, "ωB97M-V": -4.0}, "spread_in_decades": 2.8}, {"celsius": 600, "log10_per_second": {"r²SCAN+rVV10": -1.1, "CCSD(T) on a cluster": -2.7, "HSE06-D3(BJ)": -2.3, "rev-vdW-DF2": -1.8, "RPBE": -5.0, "ωB97M-V": -1.9}, "spread_in_decades": 1.6}]}, {"of": "From the adsorbed complex over saddle 2. The molecule can desorb instead, so this doesn't rank gases by how readily they react.", "rates": [{"celsius": 25, "log10_per_second": {"r²SCAN+rVV10": -6.2, "CCSD(T) on a cluster": -10.2, "HSE06-D3(BJ)": -8.3, "rev-vdW-DF2": -6.8, "RPBE": -12.6, "ωB97M-V": -7.7}, "spread_in_decades": 4.0}, {"celsius": 250, "log10_per_second": {"r²SCAN+rVV10": 1.1, "CCSD(T) on a cluster": -1.2, "HSE06-D3(BJ)": -0.1, "rev-vdW-DF2": 0.8, "RPBE": -2.5, "ωB97M-V": 0.3}, "spread_in_decades": 2.3}, {"celsius": 600, "log10_per_second": {"r²SCAN+rVV10": 5.0, "CCSD(T) on a cluster": 3.6, "HSE06-D3(BJ)": 4.3, "rev-vdW-DF2": 4.8, "RPBE": 2.8, "ωB97M-V": 4.5}, "spread_in_decades": 1.4}]}, {"of": "Backwards from the path's end over saddle 2. The molecule can desorb instead, so this doesn't rank gases by how readily they react.", "rates": [{"celsius": 25, "log10_per_second": {"r²SCAN+rVV10": -6.4, "CCSD(T) on a cluster": -10.6, "HSE06-D3(BJ)": -8.9, "rev-vdW-DF2": -8.8, "RPBE": null, "ωB97M-V": -7.5}, "spread_in_decades": 4.2}, {"celsius": 250, "log10_per_second": {"r²SCAN+rVV10": 0.7, "CCSD(T) on a cluster": -1.8, "HSE06-D3(BJ)": -0.8, "rev-vdW-DF2": -0.7, "RPBE": null, "ωB97M-V": 0.0}, "spread_in_decades": 2.5}, {"celsius": 600, "log10_per_second": {"r²SCAN+rVV10": 4.4, "CCSD(T) on a cluster": 2.9, "HSE06-D3(BJ)": 3.5, "rev-vdW-DF2": 3.5, "RPBE": null, "ωB97M-V": 4.0}, "spread_in_decades": 1.5}]}]}, "notes": ["Where two minima follow each other on the path, the saddle between them wasn't located. They can differ in conformation or in bonding.", "A separate search over sites and conformers found no product of this equation alone that lies more than 0.05 eV below this path's."], "states": {"about": "All of these are r²SCAN+rVV10's, unless a key names another method. An atom's number is its place in the cell, and a bonded neighbour is any atom within about 1.3 times the sum of the covalent radii, which at a saddle can be a mere contact. Energies count from the surface before the step, with any arriving gas far away. An imaginary wavenumber is from DFT's curvature along a direction that the optimiser's model gave, so its size is a lower limit. Stiff vibrations are the harmonic ones above 1300 cm⁻¹, of the atoms around the reacting bonds alone. A slab's gap and edges are those of the whole thin slab at its k-points, surface states and underside included, so they aren't the material's own. Where a molecule has no bound empty level, its LUMO is a state of its box. The dipole is the whole cell's, and is positive where its positive end is on top.", "in_order": [{"state": "the surface before the step", "is": "a minimum", "lengths_Å": {"O78–H138": 3.41, "O132–H138": 0.96, "Si85–O78": 1.58}, "stiff_vibrations_per_cm": [3819], "bonded_neighbours_Å": {"O78": "Si85 1.58, Si66 1.62", "Si85": "F145 1.56, F146 1.58, F144 1.59, O78 1.58", "O132": "H138 0.96, Si86 1.63", "H138": "O132 0.96"}, "bader_charges_e": {"O78": -1.68, "Si85": 3.39, "O132": -1.46, "H138": 0.63}, "gap_eV": {"r²SCAN+rVV10": 6.28, "HSE06-D3(BJ)": 7.47}, "band_edges_from_the_vacuum_eV": {"r²SCAN+rVV10": {"highest_filled": -8.2, "lowest_empty": -1.92}, "HSE06-D3(BJ)": {"highest_filled": -9.13, "lowest_empty": -1.66}}, "dipole_e_Å": -0.07, "angles_deg": {"Si85–O78–Si66": 162}}, {"state": "the arriving gas", "is": "a molecule of HF", "lengths_Å": {"F148–H149": 0.92}, "stiff_vibrations_per_cm": [4095], "bonded_neighbours_Å": {"F148": "H149 0.92", "H149": "F148 0.92"}, "bader_charges_e": {"F148": -0.72, "H149": 0.72}, "homo_lumo_gap_eV": {"r²SCAN+rVV10": 9.73, "HSE06-D3(BJ)": 10.74}}, {"state": "the adsorbed complex", "is": "a minimum off the path, the lowest that was found with the gas whole, which may lie at another site", "energy_eV": -0.68, "lengths_Å": {"F148–H149": 0.95, "H149–O125": 1.68, "F148–H127": 1.94}, "stiff_vibrations_per_cm": [3395, 3804], "bonded_neighbours_Å": {"O125": "H131 0.97, Si91 1.64", "H127": "O121 0.97", "F148": "H149 0.95", "H149": "F148 0.95"}, "bader_charges_e": {"O125": -1.45, "H127": 0.65, "F148": -0.78, "H149": 0.75, "sum over the atoms from the gas": -0.03}, "gap_eV": {"r²SCAN+rVV10": 6.38, "HSE06-D3(BJ)": 7.57}, "dipole_e_Å": -0.11}, {"state": "the path's start", "is": "a minimum", "energy_eV": -0.21, "lengths_Å": {"Si85–F148": 4.53, "O132–H149": 1.8, "O78–H138": 3.24, "F148–H149": 0.94, "O132–H138": 0.97, "Si85–O78": 1.59}}, {"state": "saddle 1", "is": "a saddle", "energy_eV": 0.31, "lengths_Å": {"Si85–F148": 2.92, "O132–H149": 1.46, "O78–H138": 3.41, "F148–H149": 0.96, "O132–H138": 0.97, "Si85–O78": 1.63}, "angles_deg": {"H149–F148–Si85": 106, "O78–Si85–F148": 82, "F148–H149–O132": 173, "H138–O132–H149": 122, "O132–H138–O78": 90, "Si85–O78–H138": 115}, "imaginary_wavenumber_per_cm": 52, "stiff_vibrations_per_cm": [3176, 3572], "bonded_neighbours_Å": {"O78": "Si66 1.62, Si85 1.63", "Si85": "F146 1.57, F145 1.58, F144 1.63, O78 1.63, O77 2.10", "O132": "H138 0.97, Si86 1.64", "H138": "O132 0.97", "F148": "H149 0.96", "H149": "F148 0.96"}, "bader_charges_e": {"O78": -1.68, "Si85": 3.38, "O132": -1.47, "H138": 0.66, "F148": -0.79, "H149": 0.74}, "gap_eV": {"r²SCAN+rVV10": 6.33, "HSE06-D3(BJ)": 7.5}, "dipole_e_Å": -0.06, "other_bonds_since_the_reactants": "O77–Si85 formed"}, {"state": "intermediate 1", "is": "a minimum", "energy_eV": 0.02, "lengths_Å": {"Si85–F148": 1.81, "O132–H149": 1.14, "O78–H138": 3.28, "F148–H149": 1.19, "O132–H138": 1.0, "Si85–O78": 1.69}, "other_bonds_since_the_reactants": "O77–Si85 formed"}, {"state": "saddle 2", "is": "a saddle", "energy_eV": 0.37, "lengths_Å": {"Si85–F148": 1.71, "O132–H149": 1.02, "O78–H138": 1.75, "F148–H149": 1.47, "O132–H138": 1.01, "Si85–O78": 1.74}, "angles_deg": {"H149–F148–Si85": 126, "O78–Si85–F148": 88, "F148–H149–O132": 147, "H138–O132–H149": 97, "O132–H138–O78": 146, "Si85–O78–H138": 113}, "imaginary_wavenumber_per_cm": 193, "stiff_vibrations_per_cm": [1596, 2791, 3088], "bonded_neighbours_Å": {"O78": "Si66 1.61, Si85 1.74", "Si85": "F144 1.63, F145 1.63, F146 1.64, F148 1.71, O78 1.74, O77 2.25", "O132": "H138 1.01, H149 1.02, Si86 1.72", "H138": "O132 1.01", "F148": "Si85 1.71", "H149": "O132 1.02"}, "bader_charges_e": {"O78": -1.64, "Si85": 3.4, "O132": -1.41, "H138": 0.67, "F148": -0.84, "H149": 0.71}, "gap_eV": {"r²SCAN+rVV10": 6.18, "HSE06-D3(BJ)": 7.37}, "dipole_e_Å": -0.08}, {"state": "intermediate 2", "is": "a minimum", "energy_eV": -0.06, "lengths_Å": {"Si85–F148": 1.63, "O132–H149": 0.97, "O78–H138": 1.0, "F148–H149": 1.98, "O132–H138": 1.73, "Si85–O78": 1.98}, "other_bonds_since_the_reactants": "O77–Si85 formed"}, {"state": "saddle 3", "is": "a saddle", "energy_eV": 0.06, "lengths_Å": {"Si85–F148": 1.59, "O132–H149": 0.96, "O78–H138": 0.98, "F148–H149": 2.06, "O132–H138": 2.05, "Si85–O78": 2.62}, "angles_deg": {"H149–F148–Si85": 160, "O78–Si85–F148": 71, "F148–H149–O132": 120, "H138–O132–H149": 93, "O132–H138–O78": 161, "Si85–O78–H138": 87}, "imaginary_wavenumber_per_cm": 89, "stiff_vibrations_per_cm": [3583, 3830], "bonded_neighbours_Å": {"O78": "H138 0.98, Si66 1.64", "Si85": "F146 1.57, F145 1.58, F148 1.59, F144 1.60", "O132": "H149 0.96, Si86 1.63", "H138": "O78 0.98", "F148": "Si85 1.59", "H149": "O132 0.96"}, "bader_charges_e": {"O78": -1.46, "Si85": 3.39, "O132": -1.45, "H138": 0.63, "F148": -0.87, "H149": 0.63}, "gap_eV": {"r²SCAN+rVV10": 6.35, "HSE06-D3(BJ)": 7.52}, "dipole_e_Å": 0.06}, {"state": "intermediate 3", "is": "a minimum", "energy_eV": -0.59, "lengths_Å": {"Si85–F148": 1.57, "O132–H149": 0.96, "O78–H138": 0.97, "F148–H149": 2.75, "O132–H138": 3.59, "Si85–O78": 3.38}}, {"state": "the path's end", "is": "a minimum", "energy_eV": -0.66, "lengths_Å": {"Si85–F148": 1.57, "O132–H149": 0.96, "O78–H138": 0.98, "F148–H149": 2.6, "O132–H138": 3.77, "Si85–O78": 3.66}, "stiff_vibrations_per_cm": [3524, 3850], "bonded_neighbours_Å": {"O78": "H138 0.98, Si66 1.63", "Si85": "F146 1.56, F144 1.56, F145 1.56, F148 1.57", "O132": "H149 0.96, Si86 1.63", "H138": "O78 0.98", "F148": "Si85 1.57", "H149": "O132 0.96"}, "bader_charges_e": {"O78": -1.48, "Si85": 3.4, "O132": -1.45, "H138": 0.65, "F148": -0.86, "H149": 0.62}, "gap_eV": {"r²SCAN+rVV10": 6.33, "HSE06-D3(BJ)": 7.52}, "dipole_e_Å": -0.04}, {"state": "the surface after the step", "is": "a minimum", "lengths_Å": {"O132–H149": 0.96, "O78–H138": 0.98, "O132–H138": 3.84}, "stiff_vibrations_per_cm": [3459, 3865], "bonded_neighbours_Å": {"O78": "H138 0.98, Si66 1.63", "O132": "H149 0.96, Si86 1.64", "H138": "O78 0.98", "H149": "O132 0.96"}, "bader_charges_e": {"O78": -1.49, "O132": -1.44, "H138": 0.65, "H149": 0.62}, "gap_eV": {"r²SCAN+rVV10": 6.25, "HSE06-D3(BJ)": 7.43}, "band_edges_from_the_vacuum_eV": {"r²SCAN+rVV10": {"highest_filled": -8.13, "lowest_empty": -1.87}, "HSE06-D3(BJ)": {"highest_filled": -9.06, "lowest_empty": -1.63}}, "dipole_e_Å": -0.01}, {"state": "the leaving gas", "is": "a molecule of SiF₄", "lengths_Å": {"Si85–F148": 1.56}, "bonded_neighbours_Å": {"Si85": "F146 1.56, F148 1.56, F145 1.56, F144 1.56", "F148": "Si85 1.56"}, "bader_charges_e": {"Si85": 3.4, "F148": -0.85}, "homo_lumo_gap_eV": {"r²SCAN+rVV10": 10.51, "HSE06-D3(BJ)": 11.53}}]}, "structures": {"about": "Positions in Å of the reacting groups and the atoms that hold them, with the vacuum along +z. The minima and saddles are r²SCAN+rVV10's. The slab is periodic in its plane, so two bonded atoms may be printed a cell apart.", "the path's start": "Si66 4.13 0.94 12.50; O77 1.23 -0.79 13.07; O78 3.77 -0.04 13.74; Si85 2.96 -0.88 14.82; Si86 1.55 4.05 14.25; O132 2.12 2.71 15.00; H138 3.06 2.75 15.23; F144 3.98 -1.00 16.05; F145 2.75 -2.39 14.45; F146 1.74 -0.18 15.51; F148 -0.04 2.10 16.44; H149 0.81 2.08 16.04", "saddle 1": "Si66 4.07 0.82 12.60; O77 1.27 -0.88 13.29; O78 3.59 -0.11 13.83; Si85 2.81 -1.29 14.64; Si86 1.59 4.16 14.26; O132 2.36 2.97 15.09; H138 3.33 3.02 15.17; F144 3.99 -1.52 15.76; F145 2.86 -2.70 13.93; F146 1.65 -1.37 15.70; F148 1.08 0.94 15.39; H149 1.62 1.73 15.33", "saddle 2": "Si66 4.17 1.03 12.54; O77 1.26 -0.88 13.29; O78 3.50 0.53 13.92; Si85 2.85 -0.77 14.88; Si86 1.51 4.05 14.21; O132 2.17 2.60 14.87; H138 2.92 2.10 14.44; F144 3.93 -0.60 16.09; F145 3.68 -1.86 13.99; F146 1.96 -1.97 15.56; F148 1.69 0.34 15.49; H149 1.68 1.79 15.26", "saddle 3": "Si66 4.24 1.11 12.51; O77 1.18 -0.93 13.37; O78 3.80 0.43 13.94; Si85 2.45 -1.37 15.29; Si86 1.50 4.02 14.25; O132 2.06 2.66 14.93; H138 3.32 1.10 14.46; F144 3.70 -1.30 16.29; F145 3.13 -2.21 14.14; F146 1.39 -2.33 15.95; F148 1.82 0.06 15.57; H149 1.44 2.08 15.39", "the path's end": "Si66 4.18 0.93 12.49; O77 1.31 -0.85 13.10; O78 3.86 -0.10 13.71; Si85 2.08 -1.82 16.40; Si86 1.52 4.08 14.28; O132 2.21 2.80 15.02; H138 3.02 -0.59 13.60; F144 2.94 -1.91 17.69; F145 2.94 -2.24 15.17; F146 0.80 -2.69 16.56; F148 1.66 -0.32 16.19; H149 1.68 2.19 15.54"}, "notes_on_the_results": {"doubts": ["The path's start lies 0.47 eV above the adsorbed complex. No path up to it was converged, so a higher saddle may lie there."]}, "run_times": ["r²SCAN+rVV10 relaxation, with the learned potential PET-MAD choosing the steps, 19 runs (144 to 149 atoms): 31 to 203 s each on 16 vCPUs (AMD EPYC, AMD EPYC 9755).", "r²SCAN+rVV10 single point, with a search for lower electronic states, 27 runs (144 to 149 atoms): 40 to 142 s each on 16 vCPUs (AMD EPYC, AMD EPYC 9755, Intel Xeon).", "search for the lowest product with the learned potential PET-MAD and D3(BJ), 3 runs (147 to 149 atoms): 439 to 1,020 s each on 16 vCPUs (AMD EPYC, Intel Xeon).", "r²SCAN+rVV10 relaxation of a molecule in the DFT code, with the learned potential PET-MAD choosing the steps, 3 runs (2 to 5 atoms): 11 to 25 s each on 8 vCPUs (AMD EPYC).", "r²SCAN+rVV10 single point of a molecule in the DFT code, with a search for lower electronic states, 3 runs (2 to 5 atoms): 17 to 24 s each on 8 vCPUs (AMD EPYC).", "relaxations with the learned potential PET-MAD and D3(BJ) (147 atoms): 568 s on 8 vCPUs (Intel Xeon).", "search for the step's paths with the learned potential PET-MAD and D3(BJ) (149 atoms): 8,256 s on 16 vCPUs (AMD EPYC).", "starts for a second search with the learned potential PET-MAD and D3(BJ) (149 atoms): 654 s on 8 vCPUs (AMD EPYC).", "searches for saddles and their ends with a learned potential, and not DFT (149 atoms): 121 s on one shared H100.", "single points on a second search's paths with the learned potential PET-MAD and D3(BJ) (149 atoms): 464 s on 4 vCPUs (AMD EPYC).", "r²SCAN+rVV10 search for saddles and their ends in the DFT code, with the learned potential PET-MAD choosing the steps (149 atoms): 1,957 s on 16 vCPUs (AMD EPYC).", "first guesses at the step's saddles with the learned potential PET-MAD and D3(BJ) (149 atoms): 481 s on 16 vCPUs (Intel Xeon).", "relaxations with a learned potential, and not DFT (144 atoms): 46 s on one shared H100.", "checks of the proposed structures with the learned potential PET-MAD and D3(BJ) (149 atoms): 37 s on 8 vCPUs (AMD EPYC).", "rev-vdW-DF2 single point of a molecule in the DFT code, with a search for lower electronic states, 2 runs (2 to 5 atoms): 9 to 17 s each on 8 vCPUs (AMD EPYC).", "RPBE single point of a molecule in the DFT code, with a search for lower electronic states, 2 runs (2 to 5 atoms): 6 to 10 s each on 8 vCPUs (AMD EPYC).", "HSE06-D3(BJ) single point of a molecule in the DFT code, with a search for lower electronic states, 2 runs (2 to 5 atoms): 12 to 16 s each on 8 vCPUs (AMD EPYC).", "ωB97M-V single point of a molecule in the DFT code, with a search for lower electronic states, 2 runs (2 to 5 atoms): 30 to 40 s each on 8 vCPUs (AMD EPYC).", "rev-vdW-DF2 single point, with a search for lower electronic states (147 atoms): 35 s on 16 vCPUs (AMD EPYC).", "RPBE single point, with a search for lower electronic states (147 atoms): 37 s on 16 vCPUs (AMD EPYC).", "HSE06-D3(BJ) single point, with a search for lower electronic states (147 atoms): 20 s on one H200.", "ωB97M-V single point, with a search for lower electronic states (147 atoms): 25 s on one H200.", "rev-vdW-DF2 single points on 6 structures in the DFT code, with a search for lower electronic states (149 atoms): 534 s on 16 vCPUs (AMD EPYC 9755).", "RPBE single points on 6 structures in the DFT code, with a search for lower electronic states (149 atoms): 349 s on 16 vCPUs (AMD EPYC 9755).", "HSE06-D3(BJ) single points on 6 structures in the DFT code, with a search for lower electronic states (149 atoms): 78 s on one H100.", "ωB97M-V single points on 6 structures in the DFT code, with a search for lower electronic states (149 atoms): 151 s on one H100.", "r²SCAN+rVV10 force constants by finite differences in the DFT code, 7 runs (144 to 149 atoms): 286 to 1,256 s each on 16 vCPUs (AMD EPYC, AMD EPYC 9755).", "r²SCAN+rVV10 force constants by finite differences in the DFT code, 2 runs (2 to 5 atoms): 25 to 86 s each on 8 vCPUs (AMD EPYC).", "single points of a molecule or a capped cluster in HSE06-D3(BJ), ωB97M-V, r²SCAN+rVV10, in a triple-zeta basis, in the DFT code, 9 runs (2 to 23 atoms): 3 to 26 s each on 8 vCPUs (AMD EPYC, AMD EPYC 9755).", "CCSD(T) of a molecule or a capped cluster in a triple-zeta basis, with MP2 in a quadruple-zeta one, in the DFT code, 6 runs (21 to 23 atoms): 50 to 135 s each on 32 vCPUs (AMD EPYC, AMD EPYC 9755).", "CCSD(T) of a molecule or a capped cluster in a triple-zeta basis, with MP2 in a quadruple-zeta one, in the DFT code, 2 runs (2 to 5 atoms): 4 to 11 s each on 8 vCPUs (AMD EPYC).", "CCSD(T) of a molecule or a capped cluster in a triple-zeta basis, with MP2 in a quadruple-zeta one, in the DFT code (18 atoms): 28 s on 16 vCPUs (AMD EPYC)."]}